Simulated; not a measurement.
{"formula": "Ba6PtCu", "space_group": "R-3", "property": "Bader charges", "method": {"name": "r²SCAN, with Bader's analysis of the density", "program": "our DFT code", "known_error": "In our tests on over 100 crystals, our DFT code's and VASP's mean charges of an element differed by 0.01 e in the median, and by about 0.3 e at most, in perchlorates, where our DFT code's match a calculation with all the electrons."}, "notes": ["A Bader charge is not an oxidation state: in a salt it's usually smaller, and in an alloy it also counts how the atoms share the space.", "Our own script averages the atoms' charges, and gives any maximum of the density on a bond between two like atoms of a non-metal or metalloid to those atoms.", "The values leave out spin–orbit coupling.", "The remaining notes are on the crystal's structure and ground state.", "r²SCAN can give a metal moments that are too large, or that the real one lacks, and can choose the wrong order."], "caution": "Some of these results are doubtful; see the notes after them.", "values": {"mean_charges_e": null}, "structure": {"cell": {"a": 7.942, "c": 22.65}, "sites": [["Ba", "18f", 0.0079, 0.325, 0.0813], ["Pt", "3a", 0, 0, 0], ["Cu", "3b", 0, 0, 0.5]], "relaxed_in": "r²SCAN", "starting_structure": "a calculated one from the Alexandria database"}, "ground_state": {"method": "r²SCAN", "program": "our DFT code", "energy_above_hull_meV_per_atom": 32, "magnetic_order": "ferromagnetic", "kind_of_order_is_decided_in_this_method": false}, "notes_on_the_results": {"notes": ["A run for this analysis departs from the ground state's: a moment differs by 0.49 μB. So one of the two isn't converged, or they are in different states. For that reason its figures, which follow, don't count as the crystal's values.", "Bader charges, in e, as each element's mean: Ba +0.62, Pt −2.09 and Cu −1.64.", "The atoms' regions have mean volumes, in Å³, of: Ba 52.2, Pt 50.1 and Cu 49.4.", "The remaining notes are on the crystal's structure and ground state.", "The magnetic order is undecided, since no order with opposed spins was tried.", "The moments vanish in a run with spin–orbit coupling, so the magnetic order that is given may exist only without it."]}, "run_times": {"this_property": ["Our DFT code, r²SCAN single point with Bader charges, 2 runs (8 atoms, 245 k-points, spin-polarised): 88 s to 1.7 min each on 16 vCPUs (AMD EPYC)."]}}